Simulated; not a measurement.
{"material": "amorphous Ge₈₇Si₁₃ oxide", "family": "optical oxide films and glasses", "design": {"base": "Ge", "second": "Si", "second_percent": 13, "third": null, "third_percent": 0, "fourth": null, "fourth_percent": 0}, "nominal_atomic_percent": {"Ge": 29.0, "O": 66.67, "Si": 4.33}, "method": "One cell of this glass, which learned potentials quenched from the melt and DFT then relaxed. One cell's values scatter about the glass's. Springs kept the hot anions from pairing. So fast a quench leaves more disorder than a real glass has, and the composition may really crystallise or unmix. VASP then calculated the cells in r²SCAN+rVV10 at one k-point, without spin. A cell counts as relaxed if no force is over 0.15 eV/Å. A learned potential proposes how the ions follow a strain or a field, and directions in which it slides are pinned. That can leave one cell's modulus a fifth too high. The moduli are Voigt's averages, an upper bound. Neighbours are counted within 1.32 times the cation's usual distance to its three nearest anions, and their means are over the cations. The mean bond length averages each kind of bond's median. The formation energy is from the elements' crystals and molecules, whose runs had their own cutoff and k-meshes, with no correction. The electrons' responses are plain r²SCAN's. The spectrum is of independent electrons on a finer mesh, with the empty bands raised by HSE06's shift. Tauc's line is fitted where α is 30,000 to 200,000 per cm, and no gap is given where it ends well below the cells' lowest transitions. The index is at 633 nm, from ε∞ in a finite field, with that spectrum's dispersion.", "check_against_measurements": {"summary": "Against measurements on dense films and bulk glasses of oxides and oxynitrides, this method's mean error, and its root-mean-square error in a change, were: density 1% low and 5% (45 cases); Young's modulus 18% low and 21% (29 cases); index 1% high and 3% (34 cases); dielectric constant κ 3% low and 37% (76 cases); Tauc gap 13% low and 23% (31 cases, and 1 with no value). Over amorphous materials of all sorts, they were 1% high and 2% for 50 bond lengths, and 1% high and 13% for 53 coordination numbers. No formation energy or thermal conductivity was compared.", "properties": {"density": {"bar": "met", "least_change_taken_as_resolved": "12%"}, "Young's modulus": {"bar": "missed, with an error in a change of 21% (23% among films), against a bar of 11% and 64% for predicting no change", "least_change_taken_as_resolved": "26%"}, "refractive index": {"bar": "missed, with an error in a change of 4.1% among films, against a bar of 3.5% and 19% for predicting no change", "least_change_taken_as_resolved": "7%"}, "dielectric constant κ": {"bar": "missed, with an error in a change of 37% (45% among films), against a bar of 15% and 90% for predicting no change", "least_change_taken_as_resolved": "57%"}, "Tauc gap": {"bar": "missed, with an error in a change of 23%, against a bar of 9% and 39% for predicting no change", "least_change_taken_as_resolved": "26%"}, "mean bond length": {"bar": "missed, with an error in a change of 2.7% among films, against a bar of 2% and 22% for predicting no change", "least_change_taken_as_resolved": "4%"}, "mean coordination number": {"bar": "missed, with an error in a change of 13% (15% among films), against a bar of 10% and 69% for predicting no change", "least_change_taken_as_resolved": "17%"}}}, "atoms_in_the_cell": {"Ge": 29, "O": 68, "Si": 5}, "density_g_per_cm3": 3.304, "youngs_modulus_gpa": 45.905, "mean_coordination": 4.0, "mean_bond_length_angstrom": 1.73, "formation_energy_ev_per_atom": -1.9, "bulk_modulus_gpa": 30.301, "shear_modulus_gpa": 18.399, "failures": [], "structure_from_the_learned_potential": {"cubic_cell_side_angstrom": 11.9, "positions_angstrom": {"Ge": [[3.174, 1.437, 6.064], [1.404, 5.254, 10.524], [4.003, 3.963, 4.456], [7.598, 6.887, 10.114], [10.043, 0.786, 8.715], [5.923, 8.991, 2.277], [4.118, 4.548, 9.214], [1.842, 5.912, 5.018], [7.543, 11.16, 3.945], [5.898, 9.021, 8.443], [9.986, 0.009, 5.741], [9.253, 3.421, 3.341], [9.538, 8.836, 0.18], [11.096, 7.797, 2.765], [6.409, 2.084, 4.585], [0.989, 8.935, 4.842], [10.74, 3.714, 10.116], [2.037, 7.049, 1.251], [3.823, 7.067, 7.488], [4.962, 6.05, 2.581], [9.757, 5.972, 8.231], [5.423, 10.199, 11.276], [8.578, 3.243, 0.405], [11.243, 1.164, 3.01], [7.107, 11.755, 9.124], [9.197, 11.899, 1.135], [5.852, 4.673, 11.737], [0.737, 11.726, 7.34], [2.155, 11.696, 3.684]], "O": [[7.284, 8.076, 8.882], [4.995, 8.327, 7.109], [10.177, 7.513, 8.947], [1.966, 10.367, 4.81], [9.688, 4.245, 11.397], [0.362, 9.045, 9.062], [10.834, 11.87, 1.801], [4.444, 0.947, 7.159], [2.287, 11.109, 2.063], [9.772, 6.173, 6.509], [9.528, 1.058, 7.059], [8.836, 11.596, 9.352], [6.388, 9.452, 0.646], [6.331, 0.333, 4.591], [2.387, 4.796, 9.148], [2.432, 4.644, 3.945], [8.908, 1.519, 0.328], [11.645, 9.222, 3.653], [0.398, 6.599, 10.115], [8.037, 11.85, 2.426], [11.057, 8.643, 11.263], [2.293, 5.846, 0.005], [11.698, 0.208, 8.76], [6.329, 11.561, 10.683], [10.308, 1.119, 4.471], [5.048, 2.753, 3.69], [10.059, 2.173, 9.727], [1.74, 7.471, 4.217], [9.053, 10.517, 0.085], [3.08, 6.071, 6.265], [4.967, 9.166, 9.936], [3.394, 6.733, 2.284], [2.578, 7.948, 8.329], [6.857, 9.608, 3.597], [10.647, 2.72, 2.486], [0.374, 6.893, 1.811], [7.99, 2.422, 3.99], [10.813, 4.638, 8.625], [7.016, 3.4, 11.544], [4.762, 6.032, 8.534], [8.765, 10.809, 5.164], [4.812, 3.244, 8.349], [8.478, 7.65, 11.408], [5.017, 5.397, 4.217], [0.441, 3.822, 10.824], [10.442, 6.772, 4.002], [8.477, 4.123, 1.934], [1.942, 10.517, 7.683], [6.708, 1.424, 8.511], [5.38, 4.757, 1.503], [6.17, 7.285, 2.447], [0.719, 8.47, 6.501], [2.256, 8.737, 0.814], [4.257, 9.483, 2.477], [9.746, 8.392, 1.855], [1.561, 1.221, 6.708], [6.505, 10.583, 7.963], [3.414, 3.171, 5.909], [3.422, 0.647, 4.517], [6.275, 6.214, 11.023], [11.46, 11.06, 6.185], [3.921, 10.685, 0.106], [8.284, 5.603, 9.118], [6.285, 2.672, 6.228], [0.254, 5.437, 5.567], [4.42, 4.186, 10.88], [0.991, 1.086, 3.5], [9.847, 4.338, 4.674]], "Si": [[10.585, 5.684, 5.183], [1.434, 8.983, 7.88], [11.442, 7.928, 9.873], [3.178, 9.961, 1.355], [5.569, 2.072, 7.564]]}}, "structure_relaxed_by_dft": {"cubic_cell_side_angstrom": 11.878, "positions_angstrom": {"Ge": [[3.188, 1.433, 6.068], [1.41, 5.245, 10.506], [3.99, 3.959, 4.458], [7.558, 6.868, 10.108], [10.032, 0.785, 8.706], [5.919, 8.962, 2.266], [4.118, 4.543, 9.191], [1.833, 5.903, 5.003], [7.528, 11.138, 3.936], [5.888, 9.008, 8.408], [9.981, 0.02, 5.721], [9.235, 3.418, 3.329], [9.496, 8.818, 0.185], [11.069, 7.796, 2.763], [6.393, 2.08, 4.567], [0.993, 8.933, 4.839], [10.725, 3.712, 10.1], [2.033, 7.036, 1.259], [3.824, 7.047, 7.464], [4.957, 6.03, 2.591], [9.711, 5.959, 8.222], [5.414, 10.175, 11.247], [8.559, 3.249, 0.401], [11.228, 1.175, 2.992], [7.11, 11.73, 9.1], [9.162, 0.001, 1.128], [5.817, 4.657, 11.725], [0.751, 11.696, 7.33], [2.164, 11.685, 3.679]], "O": [[7.277, 8.077, 8.882], [4.988, 8.315, 7.067], [10.134, 7.496, 8.951], [1.994, 10.351, 4.808], [9.69, 4.258, 11.395], [0.359, 9.017, 9.053], [10.797, 11.837, 1.808], [4.467, 0.941, 7.155], [2.279, 11.094, 2.059], [9.731, 6.16, 6.5], [9.519, 1.064, 7.047], [8.839, 11.55, 9.332], [6.387, 9.409, 0.627], [6.314, 0.328, 4.595], [2.387, 4.817, 9.111], [2.416, 4.627, 3.926], [8.879, 1.521, 0.316], [11.625, 9.225, 3.649], [0.375, 6.575, 10.116], [7.985, 11.845, 2.408], [11.021, 8.634, 11.253], [2.301, 5.836, 0.009], [11.69, 0.21, 8.751], [6.333, 11.536, 10.661], [10.296, 1.15, 4.462], [5.028, 2.75, 3.674], [10.026, 2.175, 9.718], [1.736, 7.465, 4.2], [9.013, 10.499, 0.07], [3.082, 6.049, 6.242], [4.949, 9.143, 9.903], [3.391, 6.723, 2.296], [2.582, 7.917, 8.324], [6.854, 9.578, 3.59], [10.626, 2.729, 2.454], [0.362, 6.881, 1.805], [7.981, 2.408, 3.984], [10.786, 4.632, 8.606], [7.002, 3.405, 11.499], [4.78, 6.021, 8.508], [8.77, 10.789, 5.136], [4.831, 3.243, 8.338], [8.454, 7.599, 11.414], [5.013, 5.394, 4.236], [0.46, 3.796, 10.789], [10.421, 6.769, 4.003], [8.439, 4.127, 1.932], [1.958, 10.486, 7.681], [6.738, 1.432, 8.494], [5.345, 4.721, 1.516], [6.174, 7.254, 2.438], [0.723, 8.448, 6.496], [2.248, 8.722, 0.812], [4.255, 9.467, 2.466], [9.709, 8.4, 1.868], [1.573, 1.222, 6.709], [6.506, 10.569, 7.926], [3.408, 3.176, 5.919], [3.436, 0.661, 4.511], [6.22, 6.213, 11.021], [11.462, 11.042, 6.153], [3.914, 10.668, 0.096], [8.234, 5.578, 9.103], [6.282, 2.683, 6.209], [0.249, 5.436, 5.576], [4.389, 4.164, 10.862], [0.996, 1.097, 3.503], [9.844, 4.323, 4.664]], "Si": [[10.559, 5.677, 5.183], [1.439, 8.955, 7.879], [11.407, 7.91, 9.867], [3.171, 9.949, 1.346], [5.589, 2.075, 7.552]]}}, "run_times": ["melt and quench on the learned potential PET-MAD-S 1.6 (with VASP's single points, to correct its pressure), 6 runs (99 to 102 atoms): 10,049 to 11,027 s each on 4 vCPUs (AMD EPYC).", "r²SCAN+rVV10 relaxation in VASP, 6 runs (99 to 102 atoms): 1,121 to 4,394 s each on 16 vCPUs (AMD EPYC).", "r²SCAN response to a field in VASP, 4 runs (99 to 102 atoms): 1,558 to 3,139 s each on 16 vCPUs (AMD EPYC, Intel Xeon).", "r²SCAN+rVV10 force constants in VASP, 4 runs (99 to 102 atoms): 1,219 to 1,923 s each on 16 vCPUs (AMD EPYC, Intel Xeon).", "r²SCAN+rVV10 elastic constants in VASP, 6 runs (99 to 102 atoms): 2,292 to 4,083 s each on 16 vCPUs (AMD EPYC, Intel Xeon).", "HSE06 levels in VASP, 4 runs (99 to 102 atoms): 271 to 436 s each on 16 vCPUs (AMD EPYC, Intel Xeon).", "r²SCAN optical spectrum in VASP, 4 runs (99 to 102 atoms): 1,142 to 1,903 s each on 16 vCPUs (AMD EPYC, Intel Xeon)."]}